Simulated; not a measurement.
{"formula": "Ag3AmF8", "space_group": "C2/m", "property": "effective masses", "method": {"name": "r²SCAN without spin–orbit coupling or phonons, as the bare bands' conductivity masses, averaged over each edge's carriers at 300 K", "program": "The DFT code and BoltzTraP2 26.3.1", "known_error": "Our tests don't cover masses that fail their checks, or that are from a gap under 0.1 eV."}, "notes": ["Carrier masses, by BoltzTraP2 on the DFT code's bands in r²SCAN without spin–orbit coupling, whose gap is 0.08 eV. They are averaged over the carriers in all of a band edge's valleys at 300 K, with one relaxation time. The figures in these notes are only a guide, and aren't given as values.", "In reality an actinide's 5f bands are much changed by spin–orbit coupling and by correlation, which are left out, so the figures for any edge that is made of them are only a rough guide.", "The remaining notes are on the crystal's structure and ground state.", "Nearly all the compounds of Am from which the hull is built are copies of like elements' compounds, so a missing competing phase is likelier than usual.", "A partly filled 5f shell has several states in r²SCAN, and a calculation can end in one that is up to 0.1 eV per atom above the lowest, with another gap and another ranking of the magnetic orders. An order of the 5f electrons can distort a crystal far more here than it really does: in our tests it strained a cubic one by 3.5%. In our tests against measurement, r²SCAN bound trivalent americium too weakly, by about 0.8 eV for each Am atom, and tetravalent by 0.4. So it can make americium divalent where it really isn't.", "The ground state's moments on americium are the spins alone, without the orbital moments that spin–orbit coupling brings. In trivalent americium, the usual kind, the orbital moment cancels the spin, so americium may really have no moment.", "r²SCAN puts the filled 5f levels of americium too high and the empty ones too low, so the real gap may be much wider than r²SCAN's, as it was by 1.5 to 2 eV in our tests of three dioxides.", "r²SCAN can choose the wrong magnetic order, or give one to a crystal that really has none."], "caution": "Some of these results are doubtful; see the notes after them.", "values": {"electron_mass_mₑ": null, "hole_mass_mₑ": null}, "structure": {"cell": {"a": 8.222, "b": 7.508, "c": 5.691, "beta": 91.95}, "sites": [["Ag", "2a", 0, 0, 0], ["Ag", "4f", 0.25, 0.25, 0.5], ["Am", "2b", 0, 0.5, 0], ["F", "4i", 0.2719, 0, 0.7956], ["F", "4i", 0.3181, 0, 0.2722], ["F", "8j", 0.024, 0.2323, 0.227]], "relaxed_in": "r²SCAN", "starting_structure": "a guess, made by putting other elements into another crystal's structure, with its cell estimated from like compounds, by learned potentials and a fit to DFT's volumes"}, "ground_state": {"method": "r²SCAN", "program": "dft", "energy_above_hull_meV_per_atom": 0, "magnetic_order": "antiferromagnetic", "kind_of_order_is_decided_in_this_method": false}, "notes_on_the_results": {"notes": ["Electrons: 0.78 mₑ at 21° from [101], 5.47 along b and 37.4 along [10−1], with a harmonic mean of 2.02. Their density-of-states mass, with all bands and valleys, is 3.24 mₑ. At the edge's own wavevector, the next band of its spin lies 0.24 eV higher. Among the states within 0.1 eV of the edge, that vertical distance falls to about 0.06 eV.", "Holes: 1.20 mₑ at 22° from [101], 4.27 along b and 8.90 along [10−1], with a harmonic mean of 2.55. Their density-of-states mass, with all bands and valleys, is 2.48 mₑ. At the edge's own wavevector, the next band of its spin lies 0.28 eV lower. Among the states within 0.1 eV of the edge, that vertical distance falls to about 0.17 eV.", "The magnetic cell is twice as large as the crystal's primitive cell. That folds the bands, so the next band can be the same one, brought from another wavevector.", "With a gap under 0.1 eV the masses are unsure, since a slight error in the levels could close it, or change a light mass greatly.", "The remaining notes are on the crystal's structure and ground state.", "The crystal's relaxation began in space group Pm-3m with 12 atoms in the primitive cell, and didn't keep that symmetry.", "The magnetic order is undecided, since the states that were compared may fill their orbitals differently."]}, "run_times": {"this_property": ["r²SCAN single point with band energies, 6 runs (24 atoms, 288 k-points, spin-polarised): from 2.3 min (bands at 46 k-points) to 4.2 min (bands at 320 k-points) on 16 vCPUs (Intel Xeon), summing to 19 min.", "BoltzTraP2, band interpolation and Boltzmann transport (24 atoms, 14 bands, 567 irreducible k-points): 21 s on 4 vCPUs (AMD EPYC).", "Together these used 5.0 vCPU-hours."]}}